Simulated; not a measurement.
{"formula": "Mn3Fe", "space_group": "P2_1/m", "property": "relaxed structure and formation energy", "method": {"name": "r²SCAN", "program": "dft", "known_error": "On magnetic metals in our tests, it missed measured formation enthalpies by 0.08 eV per atom and volumes by 2% on average. Its competing phases and elements may have used any of our builds. Put on one zero, their energies agreed within 0.13 meV per atom in nine of ten, but about one magnetic run in fifty ended in another state."}, "notes": ["A learned potential took the relaxation's first steps, and DFT finished it. No distortion of lower symmetry was looked for, except any that an order of spins or orbitals brings, so the crystal may be unstable against one.", "The hull is built from a list of measured and predicted phases of these elements, in the same method. Most of those were relaxed by a learned potential and then loosely by DFT, which in a few left the potential's cell as it was.", "In our tests the cohesive energies of 22 transition metals missed by 0.4 eV per atom on average, and a compound carries its elements' errors in proportion.", "The states at the Fermi level are averaged over about 0.1 eV.", "A label such as Mn1 counts that element's sites, in the structure's order.", "The formation energy is relative to antiferromagnetic δ-Mn (lower in r²SCAN than its usual form) and ferromagnetic bcc Fe.", "r²SCAN puts the magnetic metals Cr, Fe and Co too low in energy beside many of their compounds, so one that has been made can seem unstable, most of all where that element is among its competing phases. In our tests, the formation energies of CoSb, Co₂P, Zr₂Co, HfCo₂, FeGe, FeSi and Cr₃Si lay about 0.1 to 0.2 eV per atom above measured ones, but those of Pt's alloys with Cr or Fe (CrPt₃, FePt, FePt₃ and Fe₃Pt) lay about as far below.", "A non-collinear magnetic order, of which none was calculated, may be lower.", "r²SCAN can give a metal moments that are too large, or that the real one lacks, and can choose the wrong order.", "r²SCAN's large moments on Mn made several metals' volumes over 5% too large in our tests."], "caution": "Some of these results are doubtful; see the notes after them.", "structure": {"cell": {"a": 4.716, "b": 4.331, "c": 5.147, "beta": 96.24}, "sites": [["Mn", "2e", 0.1341, 0.25, 0.2111], ["Mn", "2e", 0.64, 0.25, 0.4671], ["Mn", "2e", 0.6422, 0.25, 0.9658], ["Fe", "2e", 0.1337, 0.25, 0.7014]], "relaxed_in": "r²SCAN", "before_relaxation": {"source": "a calculated one from the Alexandria database", "space_group": "Pmmn", "origin_choice": 2, "cell": {"a": 3.961, "b": 4.962, "c": 4.299}, "sites": [["Mn", "2a", 0.25, 0.25, 0.1669], ["Mn", "4e", 0.25, 0.5014, 0.6664], ["Fe", "2b", 0.25, 0.75, 0.1688]]}}, "values": {"formation_energy_eV_per_atom": 0.072, "energy_above_hull_meV_per_atom": 72, "cohesive_energy_eV_per_atom": 3.52, "band_gap_eV": 0.0, "states_at_fermi_level_per_eV_per_atom": 0.77, "unenhanced_sommerfeld_coefficient_mJ_per_K2_per_mol_of_atoms": 1.82, "density_g_per_cm3": 7.01, "volume_Å3_per_atom": 13.06, "magnetic_order": "antiferromagnetic", "kind_of_order_is_decided_in_this_method": true, "net_moment_μB_per_formula_unit": 0.0, "dimensions_of_bonding": 3, "is_polar": false, "nearest_neighbours_Å": {"Mn–Fe": 2.5, "Mn–Mn": 2.52}, "neighbours": {"Mn1": "8 Mn at 2.52 to 2.86 Å and 4 Fe (1 at 2.52, 2 at 2.57 and 1 at 2.62 Å)", "Mn2": "4 Fe (1 at 2.50, 2 at 2.60 and 1 at 2.79 Å) and 8 Mn at 2.57 to 2.86 Å", "Mn3": "8 Mn at 2.52 to 2.83 Å and 4 Fe (1 at 2.63, 1 at 2.81 and 2 at 2.89 Å)", "Fe": "12 Mn at 2.50 to 2.89 Å"}, "shortest_distances_of_other_pairs_Å": {"Fe–Fe": 3.16}, "lowest_mixture_of_other_formulas": [{"formula": "Mn", "share_of_atoms": 0.75}, {"formula": "Fe", "share_of_atoms": 0.25}], "energy_above_that_mixture_meV_per_atom": 72}, "notes_on_the_results": {"notes": ["The crystal's relaxation began in space group Pmmn with 8 atoms in the primitive cell, and didn't keep that symmetry.", "Another structure of this formula, one built by analogy with a form of FeNi₃, in space group P4/mmm, lies 23 meV per atom below the crystal. That structure has a formation energy of 0.049 eV per atom and 13.1 Å³ per atom, and is listed with 4 atoms in its primitive cell. On its own mesh of k-points, that structure's gap is zero in r²SCAN."]}, "run_times": {"relaxation_and_ground_state": ["The learned potential PET-OMat, first guess at the structure, which DFT may not use (8 atoms): 7 s on 4 vCPUs (Intel Xeon).", "r²SCAN single point (8 atoms, 120 k-points, spin-polarised): 4.8 min on 4 vCPUs (Intel Xeon).", "r²SCAN single point (8 atoms, 504 k-points, spin-polarised, light settings): 3.1 min on 16 vCPUs (Intel Xeon).", "r²SCAN relaxation, 10 runs (spin-polarised): from 11 s (8 atoms, 360 k-points, 4 steps) to 1.7 min (8 atoms, 360 k-points, 13 steps) on 16 vCPUs (Intel Xeon), summing to 6.9 min.", "r²SCAN single point, 40 runs (8 atoms, spin-polarised, light settings): from 21 s (420 k-points) to 83 s (504 k-points) on 4 vCPUs (Intel Xeon), summing to 29 min.", "r²SCAN single point, 48 runs (spin-polarised): from 7 s (8 atoms, 420 k-points, light settings) to 51 s (16 atoms, 210 k-points, light settings) on 16 vCPUs (Intel Xeon), summing to 17 min.", "r²SCAN single point, with its SCF unconverged (8 atoms, 504 k-points, spin-polarised, light settings): 6.5 min on 4 vCPUs (Intel Xeon).", "r²SCAN single point with band energies (16 atoms, 448 k-points, bands at 305 k-points, spin-polarised): 3.5 min on 16 vCPUs (Intel Xeon).", "Together these used 11 vCPU-hours."]}}